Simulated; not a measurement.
{"formula": "ThFe4P2", "space_group": "Pnnm", "property": "Bader charges", "method": {"name": "r²SCAN, with Bader's analysis of the density", "program": "our DFT code", "known_error": "In our tests on over 100 crystals, our DFT code's and VASP's mean charges of an element differed by 0.01 e in the median, and by about 0.3 e at most, in perchlorates, where our DFT code's match a calculation with all the electrons."}, "notes": ["Sites are numbered by element in the order of the structure's list, and are given only where an element's atoms differ by 0.05 e or more.", "A range is over the atoms of one site, which the magnetic order or its distortion makes unlike.", "A Bader charge is not an oxidation state: in a salt it's usually smaller, and in an alloy it also counts how the atoms share the space.", "Our own script averages the atoms' charges, and gives any maximum of the density on a bond between two like atoms of a non-metal or metalloid to those atoms.", "Electrons between the atoms, as in an electride, count as an atom's unless the density has a maximum there.", "The values leave out spin–orbit coupling.", "The remaining notes are on the crystal's structure and ground state.", "r²SCAN puts the magnetic metals Cr, Fe and Co too low in energy beside many of their compounds, so one that has been made can seem unstable, most of all where that element is among its competing phases.", "A non-collinear magnetic order, of which none was calculated, may be lower.", "r²SCAN can give a metal moments that are too large, or that the real one lacks, and can choose the wrong order."], "caution": "The crystal's structure or ground state is in some doubt; see the notes after the results.", "values": {"mean_charges_e": {"Th": 1.76, "Fe": 0.19, "P": -1.25}, "charges_of_unlike_sites_e": {"Fe1": 0.19, "Fe2": 0.12, "Fe3": 0.23, "Fe4": 0.21, "Fe5": 0.13, "Fe6": 0.23, "P1": {"from": -1.26, "to": -1.19}, "P2": -1.37, "P3": {"from": -1.21, "to": -1.13}}, "mean_basin_volumes_Å3": {"Th": 20.1, "Fe": 11.7, "P": 17.3}}, "structure": {"cell": {"a": 10.311, "b": 14.962, "c": 3.942}, "sites": [["Th", "2a", 0, 0, 0], ["Th", "4g", 0.1316, 0.2578, 0], ["Fe", "4g", 0.0577, 0.5711, 0], ["Fe", "4g", 0.1641, 0.7156, 0], ["Fe", "4g", 0.2459, 0.4563, 0], ["Fe", "4g", 0.2821, 0.0749, 0], ["Fe", "4g", 0.4109, 0.9398, 0], ["Fe", "4g", 0.4194, 0.3388, 0], ["P", "4g", 0.207, 0.864, 0], ["P", "4g", 0.3468, 0.6084, 0], ["P", "4g", 0.4377, 0.1818, 0]], "relaxed_in": "r²SCAN", "starting_structure": "a calculated one from the Materials Project"}, "ground_state": {"method": "r²SCAN", "program": "our DFT code", "energy_above_hull_meV_per_atom": 59, "magnetic_order": "antiferromagnetic"}, "notes_on_the_results": {"notes": ["The remaining notes are on the crystal's structure and ground state.", "In its magnetic order, a distortion shifts atoms by up to 0.06 Å, which is averaged out in the structure that is given."]}, "run_times": {"this_property": ["Our DFT code, r²SCAN single point with Bader charges (84 atoms, 84 k-points, spin-polarised): 30 min on 32 vCPUs (Intel Xeon)."]}}